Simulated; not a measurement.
{"formula": "Ag2NiVSe4", "space_group": "P-42m", "property": "effective masses", "method": {"name": "r²SCAN+rVV10 without spin–orbit coupling or phonons, as the bare bands' conductivity masses, averaged over each edge's carriers at 300 K", "program": "The DFT code and BoltzTraP2 26.3.1", "known_error": "Our tests don't cover masses that fail their checks, or that are from a gap under 0.1 eV."}, "notes": ["Carrier masses, by BoltzTraP2 on the DFT code's bands in r²SCAN+rVV10 without spin–orbit coupling, whose gap is 0.09 eV. They are averaged over the carriers in all of a band edge's valleys at 300 K, with one relaxation time. The figures in these notes are only a guide, and aren't given as values.", "The magnetic cell is 4 times as large as the crystal's primitive cell. That folds the bands, so the next band can be the same one, brought from another wavevector.", "The remaining notes are on the crystal's structure and ground state.", "r²SCAN's large moments can open a gap in a chalcogenide or pnictide of Fe, Co or Ni that is really a metal, as FeSe is, though a real gap may also be over twice as wide.", "r²SCAN+rVV10 can choose the wrong magnetic order, or give one to a crystal that really has none."], "caution": "Some of these results are doubtful; see the notes after them.", "structure": {"cell": {"a": 6.012, "c": 5.58}, "sites": [["Ag", "2e", 0.5, 0, 0], ["Ni", "1b", 0.5, 0.5, 0.5], ["V", "1d", 0.5, 0.5, 0], ["Se", "4n", 0.2782, 0.2782, 0.2603]], "relaxed_in": "r²SCAN+rVV10", "starting_structure": "a calculated one from the Open Quantum Materials Database"}, "values": {"electron_mass_mₑ": null, "hole_mass_mₑ": null}, "ground_state": {"method": "r²SCAN+rVV10", "program": "dft", "energy_above_hull_meV_per_atom": 85, "magnetic_order": "antiferromagnetic"}, "notes_on_the_results": {"notes": ["Electrons: 17.6 mₑ in the ab plane and 3.55 along c, with a harmonic mean of 7.59. Their density-of-states mass, with all bands and valleys, is 11.9 mₑ. Two bands of one spin meet at the edge, to within 5 meV.", "Holes: 0.48 mₑ in the ab plane and 1.81 along c, with a harmonic mean of 0.64. Their density-of-states mass, with all bands and valleys, is 0.71 mₑ. At the edge's own wavevector, the next band of its spin lies 0.34 eV lower. Among the states within 0.1 eV of the edge, that vertical distance falls to about 0.12 eV.", "With a gap under 0.1 eV the masses are unsure, since a slight error in the levels could close it, or change a light mass greatly.", "The remaining notes are on the crystal's structure and ground state.", "In its magnetic order, a distortion shifts atoms by up to 0.08 Å, which is averaged out in the structure that is given."]}, "run_times": {"this_property": ["r²SCAN+rVV10 single point with band energies, 8 runs (32 atoms, 108 k-points, spin-polarised): from 1.7 min (bands at 15 k-points) to 7.2 min (bands at 160 k-points) on 16 vCPUs (AMD EPYC), summing to 38 min.", "BoltzTraP2, band interpolation and Boltzmann transport (32 atoms, 12 bands, 167 irreducible k-points): 4 s on 4 vCPUs (AMD EPYC).", "Together these used 10 vCPU-hours."]}}